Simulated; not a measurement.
{"formula": "Ag3Ga2Sn", "space_group": "Cmcm", "property": "plasma frequency and Fermi velocity", "method": {"name": "r²SCAN", "program": "The DFT code and BoltzTraP2 26.3.1", "known_error": "In our tests on 28 metals, its plasma frequencies missed the measured ones by 13% in the median and were mostly too high, most of all in the magnets Fe and FeSn, at 1.7 and 2.6 times the measured."}, "notes": ["BoltzTraP2 interpolated the bands from 1053 irreducible k-points. The sums over the Fermi surface are at 300 K, without spin–orbit coupling. The plasma frequency is Drude's, unscreened. All electrons are taken to have one mean free path λ, which isn't calculated. Correlations that make electrons heavier are left out.", "The remaining notes are on the crystal's structure and ground state.", "r²SCAN puts grey tin, the reference for Sn, about 0.1 eV per atom too far below white tin, the metal (against the real difference in Mehl et al., arXiv:2010.07168). So a metal's formation energy can be about 0.1 eV too high for each Sn atom, as our fit to measured intermetallics also finds, with a wide scatter. That changes its energy above the hull only where elemental Sn is a competing phase."], "values": {"plasma_frequency_eV": 6.57, "rms_fermi_velocity_1e5_m_per_s": 9.87, "resistivity_times_mean_free_path_1e-16_ohm_m2": 12.0, "lowest_plasma_frequency_eV": 6.06, "highest_plasma_frequency_eV": 6.97, "resistivity_times_mean_free_path_along_best_axis_1e-16_ohm_m2": 10.5, "resistivity_times_mean_free_path_along_worst_axis_1e-16_ohm_m2": 13.9}, "structure": {"cell": {"a": 9.991, "b": 8.382, "c": 5.565}, "sites": [["Ag", "4a", 0, 0, 0], ["Ag", "8e", 0.3041, 0, 0], ["Ga", "8g", 0.1568, 0.2253, 0.25], ["Sn", "4c", 0, 0.7, 0.25]], "relaxed_in": "r²SCAN", "starting_structure": "a calculated one from the Alexandria database"}, "ground_state": {"method": "r²SCAN", "program": "dft", "energy_above_hull_meV_per_atom": 99, "magnetic_order": "none"}, "notes_on_the_results": {"notes": ["The plasma frequency is 6.97 eV along c, 6.64 along a and 6.06 along b, with a root mean square of 6.57. On their own k-mesh, these sums have 0.33 states per eV and atom at the Fermi level.", "The resistivity times λ is 10.5 × 10⁻¹⁶ Ω m² along c, 12.0 along a and 13.9 along b, with a harmonic mean of 12.0."]}, "run_times": {"this_property": ["r²SCAN single point with band energies, 8 runs (12 atoms, 192 k-points): from 11 s (bands at 64 k-points) to 46 s (bands at 320 k-points) on 16 vCPUs, summing to 3.3 min.", "BoltzTraP2, band interpolation and Boltzmann transport, 4 runs (12 atoms): from 10 s (7 bands, 64 irreducible k-points) to 23 s (8 bands, 1,053 irreducible k-points) on 4 vCPUs (AMD EPYC), summing to 55 s.", "Together these used 57 vCPU-minutes."]}}